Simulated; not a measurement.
{"subject": "A step of wet etching: the Si–O bond of Si((CH₂)₃NH₂)(OH)₂–OSiH₃, attacked in water by H₃O⁺ (hydrolysis), with 3 further water molecules", "context": "The cluster is a free molecule that stands for one site of a low-k film or a silane's monolayer, with no lattice to hold it. The etchant is met in acid baths. Clusters and etchants are crossed systematically, so this needn't be a workable etch, and one step's rate isn't a film's etch rate.", "cluster_smiles": "NCCC[Si:1](O)(O)[O:2][SiH3]", "etchant_smiles": "[OH3+:3]", "numbered_atoms": "1 is the centre, 2 leaves it, and 3 or an atom like it attacks. Protons on N, O, S and halogens are free to move, so the names are of the starting forms.", "total_charge": 1, "method": {"search": "A learned potential (OrbMol-v2), with a correction for the solvent that we fitted to DFT, searched at random for the complexes, intermediates and saddles, with protons passing directly or by way of the other molecules. It kept only paths on which the named etchant breaks the named bond, though a water may bind the centre too, and which leave the cluster's other bonds whole. So an attack by another of the molecules, on another bond or on a capping group may be faster. Most of that search ran on a quicker network that we taught to copy the potential, which then refined the lowest. All structures are closed shells, so no path by way of radicals, or of the solid's own electrons and holes, was searched.", "structures_and_vibrations": "B3LYP-D4 in PySCF, in a C-PCM continuum of water with SMD's radii (but at least 2 Å for metals), then converged the lowest candidates, followed each saddle downhill to both its ends by relaxations in short steps, and gave the vibrations, by differences of its forces. Its basis is def2-SVP on H to F, and def2-TZVP on heavier atoms without the main groups' f functions, with diffuse functions on N, chalcogens and halogens. Every structure, vibration and energy here is from DFT or beyond. ", "energies": "Final energies are single points by PySCF, in the def2-TZVPD basis with density fitting, in SMD's continuum of water at 25 °C, with SMD18's radii for Br and I and at least 2 Å for each metal. Elements past Kr have def2's scalar-relativistic core potentials, and there is no other relativity, no spin–orbit coupling and no counterpoise correction. The second continuum is C-PCM, with 1.2 times the van der Waals radii (1.32 Å for H, and at least 2.4 Å for metals) and no surface tensions. The values in a vacuum are on the same structures. There most ions with two or more negative charges don't bind their last electrons, which only the basis holds in. CCSD(T) is a composite estimate of its basis limit in a vacuum, with ωB97M-V's solvation energy added: Hartree–Fock in quadruple zeta, MP2's correlation extrapolated from triple and quadruple zeta (both by PySCF), and Psi4's DLPNO-CCSD(T) less its local MP2 in triple zeta, with its normal cut-offs, but for a tight one on pairs and looser ones on triples. The bases are jun-cc-pV(n+d)Z for H, B to F and Al to Cl, cc-pwCVnZ for the d block, and aug-cc-pwCVnZ less its highest diffuse shell for the heavier p block, with core potentials from Cu on. The d block's outer cores and the heavier p block's d shells are correlated, and other cores are frozen. On 14 small reactions of ours, the local approximation was 0.014 eV (0.6% of their mean size) from canonical CCSD(T) on average, and at most 0.04 eV (3%), and bound every complex a little too weakly.", "charges_and_bond_orders": "Charges, Wiberg's bond orders (both in intrinsic atomic orbitals) and frontier levels are ωB97M-V's in SMD. Atoms are numbered by their lines in that point's own structure, and angles are in degrees.", "free_energies": "A free energy adds to each method's energy the zero-point and thermal terms of a rigid rotor and harmonic oscillator, with Grimme's free-rotor entropy for soft modes, at 1 mol/L. Each state is the lowest arrangement that was found for it, with no symmetry number or entropy of conformers, so values are for one bond. Changes of conformer and of hydrogen bonds, the moves of protons away from an intermediate's centre or within the reactants' and products' complexes, and a metal's uptake of water are all taken to be fast.", "barriers_and_rates": "The barrier is the largest rise in free energy along the path, from the separate reactants, their complex, or any intermediate that is reached before that rise's top. B3LYP-D4, with estimated thermal terms, judges which minima off the path are so reached. But where such a minimum seemed deep enough to raise the barrier, and its way in lay within about 30 kJ/mol of that top, ωB97M-V at 25 °C settles it for all methods. Every method's barrier is along the path that is lowest by ωB97M-V, which needn't be its own lowest. Rates are Eyring's, with no tunnelling or recrossing. The continuum is that of pure water at 25 °C at every temperature, which is a rough stand-in for a hot or concentrated bath, and its own entropy is counted in the energy. Bringing molecules together costs a gas's entropy here, so a barrier from the separate reactants probably grows too fast with temperature, by roughly 15 kJ/mol in 100 K, and these rates give no reliable activation energy."}, "known_errors": "These calculations missed their check against measurements, in every method. On 31 measured rates of molecules in water, ωB97M-V's barriers are 13 kJ/mol (17%) off on average, which is over a hundredfold in rate. It orders 49 of 53 clearly different pairs of molecules' rates rightly, but its differences are about as far off as the measured ones are large. Against 19 etch rates of Si, Ge and their compounds, each taken as one site's barrier, it's 27 kJ/mol (30%) off, and orders only 16 of 21 clear pairs rightly, so it doesn't predict selectivities. Its 22 activation energies are 30 kJ/mol (51%) too low on average. No molecule tested an oxidation, fluoride's attack on Si, or any bond of Si or Ge but Si–O, and nothing tested HfO₂, ZrO₂, a low-k film or any III–V compound but AlN. For Si–O bonds, ωB97M-V's barriers are 13 kJ/mol (19%) too high on average for four methylsiloxanes with H₃O⁺ and OH⁻, but 30 (30%) too low against six etch rates of silica. Water's own path also runs in such a bath, so a barrier above water's doesn't mean that this etchant slows the step. In our own tests, three new searches in place of the one, with an earlier and less thorough way of following them up, moved 102 barriers by 4 kJ/mol (6%) on average, 13 of them by over 10, and by at most 26. Converging and vibrating the structures again in a triple-zeta basis on every atom moved 21 smaller cases' barriers by 1.2 kJ/mol (1.4%) on average, and by at most 4. The forces leave out the grid's response. Adding it, on a finer grid, moved 34 structures' free energies by 0.3 kJ/mol on average (0.4% of a typical barrier), and by at most 3.", "separate_reactants": {"about": "The zero of every level is the cluster alone at 1 mol/L, and the etchant together with its waters at 1 mol/L, each in the continuum.", "cluster": {"centre": "Si5", "centre's_charge": 1.84, "centre's_neighbours": [{"atoms": "Si5–O8", "group": "O(Si), which leaves", "length_ang": 1.643, "bond_order": 0.7, "charge": -1.02, "hydrogen_bonds_accepted": 0}, {"atoms": "Si5–C4", "group": "CH₂(C)", "length_ang": 1.858, "bond_order": 0.76, "charge": -0.76, "angle_from_the_leaving_atom": 109}, {"atoms": "Si5–O6", "group": "OH", "length_ang": 1.652, "bond_order": 0.75, "charge": -0.91, "hydrogen_bonds_accepted": 0, "angle_from_the_leaving_atom": 103}, {"atoms": "Si5–O7", "group": "OH", "length_ang": 1.636, "bond_order": 0.78, "charge": -0.97, "hydrogen_bonds_accepted": 0, "angle_from_the_leaving_atom": 111}], "highest_filled_eV": -9.745, "lowest_empty_eV": 0.86}, "etchant_with_its_waters": {"molecules": "H₃O⁺ + 3 H₂O", "highest_filled_eV": -12.24, "imaginary_modes_counted_as_real_per_cm": ["30i"]}}, "mechanism": "associative: the centre takes a new group, and the bond breaks afterwards", "lowest_path_found": [{"point": "the reactants' complex", "molecules": "Si₂C₃H₁₄NO₃⁺ + 4 H₂O", "free_energy_at_25_C_kJ_per_mol": {"ωB97M-V": -31.3, "PBE0-D3(BJ)": -32.4, "r²SCAN-D4": -30.6, "LC-ωPBE-D3(BJ)": -28.5, "ωB97M-V in C-PCM": -42.2}, "energy_without_thermal_terms_by_ωB97M-V_kJ_per_mol": -110.3, "centre": "Si5", "centre's_charge": 1.81, "centre's_neighbours": [{"atoms": "Si5–O8", "group": "O(Si), which leaves", "length_ang": 1.635, "bond_order": 0.73, "charge": -1.01, "hydrogen_bonds_accepted": 0}, {"atoms": "Si5–C4", "group": "CH₂(C)", "length_ang": 1.851, "bond_order": 0.8, "charge": -0.74, "angle_from_the_leaving_atom": 110}, {"atoms": "Si5–O6", "group": "OH", "length_ang": 1.651, "bond_order": 0.75, "charge": -0.9, "hydrogen_bonds_accepted": 1, "angle_from_the_leaving_atom": 109}, {"atoms": "Si5–O7", "group": "OH", "length_ang": 1.649, "bond_order": 0.74, "charge": -0.91, "hydrogen_bonds_accepted": 1, "angle_from_the_leaving_atom": 109}]}, {"point": "saddle 1", "what": "Between the two ends of its descents, Si5–O11 forms.", "unstable_mode_per_cm": "75i", "that_mode_mostly_changes": ["Si5–O11"], "free_energy_at_25_C_kJ_per_mol": {"ωB97M-V": 19.3, "PBE0-D3(BJ)": 28.7, "r²SCAN-D4": 26.4, "LC-ωPBE-D3(BJ)": 23.7, "ωB97M-V in C-PCM": 14.3}, "energy_without_thermal_terms_by_ωB97M-V_kJ_per_mol": -57.2, "centre": "Si5", "centre's_charge": 1.77, "centre's_neighbours": [{"atoms": "Si5–O8", "group": "O(Si), which leaves", "length_ang": 1.721, "bond_order": 0.58, "charge": -1.02, "hydrogen_bonds_accepted": 1}, {"atoms": "Si5–C4", "group": "CH₂(C)", "length_ang": 1.872, "bond_order": 0.78, "charge": -0.72, "angle_from_the_leaving_atom": 99}, {"atoms": "Si5–O6", "group": "OH", "length_ang": 1.672, "bond_order": 0.71, "charge": -0.87, "hydrogen_bonds_accepted": 1, "angle_from_the_leaving_atom": 95}, {"atoms": "Si5–O7", "group": "OH", "length_ang": 1.665, "bond_order": 0.74, "charge": -0.9, "hydrogen_bonds_accepted": 0, "angle_from_the_leaving_atom": 97}, {"atoms": "Si5–O11", "group": "OH₂", "length_ang": 2.201, "bond_order": 0.25, "charge": -0.74, "hydrogen_bonds_accepted": 0, "angle_from_the_leaving_atom": 175}], "other_imaginary_modes_counted_as_real_per_cm": ["118i"]}, {"point": "intermediate 1", "what": "an adduct", "molecules": "Si₂C₃H₁₆NO₄⁺ + 3 H₂O", "free_energy_at_25_C_kJ_per_mol": {"ωB97M-V": 18.8, "PBE0-D3(BJ)": 27.6, "r²SCAN-D4": 25.0, "LC-ωPBE-D3(BJ)": 22.6, "ωB97M-V in C-PCM": 14.0}, "energy_without_thermal_terms_by_ωB97M-V_kJ_per_mol": -58.2, "centre": "Si5", "centre's_charge": 1.76, "centre's_neighbours": [{"atoms": "Si5–O8", "group": "O(Si), which leaves", "length_ang": 1.736, "bond_order": 0.56, "charge": -1.02, "hydrogen_bonds_accepted": 1}, {"atoms": "Si5–C4", "group": "CH₂(C)", "length_ang": 1.876, "bond_order": 0.77, "charge": -0.72, "angle_from_the_leaving_atom": 97}, {"atoms": "Si5–O6", "group": "OH", "length_ang": 1.677, "bond_order": 0.71, "charge": -0.87, "hydrogen_bonds_accepted": 1, "angle_from_the_leaving_atom": 94}, {"atoms": "Si5–O7", "group": "OH", "length_ang": 1.669, "bond_order": 0.73, "charge": -0.9, "hydrogen_bonds_accepted": 0, "angle_from_the_leaving_atom": 95}, {"atoms": "Si5–O11", "group": "OH₂", "length_ang": 2.104, "bond_order": 0.3, "charge": -0.73, "hydrogen_bonds_accepted": 0, "angle_from_the_leaving_atom": 175}]}, {"point": "saddle 2", "what": "Between the two ends of its descents, H31 moves from O13 to O11.", "unstable_mode_per_cm": "478i", "that_mode_mostly_changes": ["O13–H31", "O11–H31"], "free_energy_at_25_C_kJ_per_mol": {"ωB97M-V": 57.3, "PBE0-D3(BJ)": 56.3, "r²SCAN-D4": 50.1, "LC-ωPBE-D3(BJ)": 54.6, "ωB97M-V in C-PCM": 52.2}, "energy_without_thermal_terms_by_ωB97M-V_kJ_per_mol": -19.9, "note": "By ωB97M-V, with the thermal terms, it lies under a neighbouring minimum, and so is no barrier from that side.", "centre": "Si5", "centre's_charge": 1.76, "centre's_neighbours": [{"atoms": "Si5–O8", "group": "O(Si), which leaves", "length_ang": 1.782, "bond_order": 0.51, "charge": -1.01, "hydrogen_bonds_accepted": 1}, {"atoms": "Si5–C4", "group": "CH₂(C)", "length_ang": 1.885, "bond_order": 0.76, "charge": -0.72, "angle_from_the_leaving_atom": 95}, {"atoms": "Si5–O6", "group": "OH", "length_ang": 1.688, "bond_order": 0.72, "charge": -0.89, "hydrogen_bonds_accepted": 0, "angle_from_the_leaving_atom": 89}, {"atoms": "Si5–O7", "group": "OH", "length_ang": 1.791, "bond_order": 0.56, "charge": -0.91, "hydrogen_bonds_accepted": 1, "angle_from_the_leaving_atom": 166}, {"atoms": "Si5–O13", "group": "OH₂", "length_ang": 1.769, "bond_order": 0.55, "charge": -0.76, "hydrogen_bonds_accepted": 0, "angle_from_the_leaving_atom": 84}], "other_changing_bonds": [{"atoms": "O11–H31", "length_ang": 1.209, "bond_order": 0.42}, {"atoms": "O13–H31", "length_ang": 1.202, "bond_order": 0.41}], "other_imaginary_modes_counted_as_real_per_cm": ["12i"]}, {"point": "intermediate 2", "what": "an adduct", "molecules": "Si₂C₃H₁₅NO₄ + H₃O⁺ + 2 H₂O", "free_energy_at_25_C_kJ_per_mol": {"ωB97M-V": 57.8, "PBE0-D3(BJ)": 60.8, "r²SCAN-D4": 54.3, "LC-ωPBE-D3(BJ)": 61.2, "ωB97M-V in C-PCM": 59.6}, "energy_without_thermal_terms_by_ωB97M-V_kJ_per_mol": -31.2, "centre": "Si5", "centre's_charge": 1.76, "centre's_neighbours": [{"atoms": "Si5–O8", "group": "O(Si), which leaves", "length_ang": 1.774, "bond_order": 0.53, "charge": -1.05, "hydrogen_bonds_accepted": 0}, {"atoms": "Si5–C4", "group": "CH₂(C)", "length_ang": 1.899, "bond_order": 0.73, "charge": -0.73, "angle_from_the_leaving_atom": 94}, {"atoms": "Si5–O6", "group": "OH", "length_ang": 1.698, "bond_order": 0.7, "charge": -0.91, "hydrogen_bonds_accepted": 0, "angle_from_the_leaving_atom": 89}, {"atoms": "Si5–O7", "group": "OH", "length_ang": 1.815, "bond_order": 0.52, "charge": -0.89, "hydrogen_bonds_accepted": 1, "angle_from_the_leaving_atom": 174}, {"atoms": "Si5–O13", "group": "OH", "length_ang": 1.736, "bond_order": 0.61, "charge": -0.83, "hydrogen_bonds_accepted": 1, "angle_from_the_leaving_atom": 87}]}, {"point": "saddle 3", "what": "Between the two ends of its descents, Si5–O8 breaks and H34 moves from O13 to O8.", "unstable_mode_per_cm": "402i", "that_mode_mostly_changes": ["O8–H34", "O13–H34"], "free_energy_at_25_C_kJ_per_mol": {"ωB97M-V": 48.5, "PBE0-D3(BJ)": 50.9, "r²SCAN-D4": 45.1, "LC-ωPBE-D3(BJ)": 48.6, "ωB97M-V in C-PCM": 47.6}, "energy_without_thermal_terms_by_ωB97M-V_kJ_per_mol": -30.1, "note": "By ωB97M-V, with the thermal terms, it lies under a neighbouring minimum, and so is no barrier from that side.", "centre": "Si5", "centre's_charge": 1.75, "centre's_neighbours": [{"atoms": "Si5–O8", "group": "O(Si), which leaves", "length_ang": 1.892, "bond_order": 0.41, "charge": -0.93, "hydrogen_bonds_accepted": 1}, {"atoms": "Si5–C4", "group": "CH₂(C)", "length_ang": 1.889, "bond_order": 0.75, "charge": -0.73, "angle_from_the_leaving_atom": 92}, {"atoms": "Si5–O6", "group": "OH", "length_ang": 1.79, "bond_order": 0.56, "charge": -0.91, "hydrogen_bonds_accepted": 1, "angle_from_the_leaving_atom": 176}, {"atoms": "Si5–O7", "group": "OH", "length_ang": 1.684, "bond_order": 0.71, "charge": -0.89, "hydrogen_bonds_accepted": 0, "angle_from_the_leaving_atom": 84}, {"atoms": "Si5–O10", "group": "OH", "length_ang": 1.703, "bond_order": 0.67, "charge": -0.87, "hydrogen_bonds_accepted": 1, "angle_from_the_leaving_atom": 86}], "other_changing_bonds": [{"atoms": "O8–H34", "length_ang": 1.263, "bond_order": 0.36}, {"atoms": "O13–H34", "length_ang": 1.157, "bond_order": 0.47}]}, {"point": "the products' complex", "molecules": "SiC₃H₁₂NO₃⁺ + SiH₄O + 3 H₂O", "free_energy_at_25_C_kJ_per_mol": {"ωB97M-V": -13.9, "PBE0-D3(BJ)": -15.3, "r²SCAN-D4": -13.9, "LC-ωPBE-D3(BJ)": -10.6, "ωB97M-V in C-PCM": -21.1}, "energy_without_thermal_terms_by_ωB97M-V_kJ_per_mol": -91.4, "centre": "Si5", "centre's_charge": 1.82, "centre's_neighbours": [{"atoms": "Si5–O8", "group": "OH(Si), which leaves", "length_ang": 3.72, "bond_order": 0, "charge": -0.91, "hydrogen_bonds_accepted": 1}, {"atoms": "Si5–C4", "group": "CH₂(C)", "length_ang": 1.851, "bond_order": 0.8, "charge": -0.74}, {"atoms": "Si5–O6", "group": "OH", "length_ang": 1.648, "bond_order": 0.75, "charge": -0.89, "hydrogen_bonds_accepted": 1}, {"atoms": "Si5–O7", "group": "OH", "length_ang": 1.658, "bond_order": 0.73, "charge": -0.88, "hydrogen_bonds_accepted": 1}, {"atoms": "Si5–O12", "group": "OH", "length_ang": 1.647, "bond_order": 0.75, "charge": -0.92, "hydrogen_bonds_accepted": 1}]}], "barrier": {"at_25_C_kJ_per_mol": {"ωB97M-V": 89.1, "PBE0-D3(BJ)": 93.2, "r²SCAN-D4": 84.9, "LC-ωPBE-D3(BJ)": 89.7, "ωB97M-V in C-PCM": 101.8}, "range_over_the_methods_kJ_per_mol": 16.9, "that_range_as_percent_of_ωB97M-V's_barrier": 19, "by_ωB97M-V_it_runs": "from the reactants' complex to intermediate 2", "its_parts_by_ωB97M-V_kJ_per_mol": {"energy_in_a_vacuum": 180.0, "the_continuum": -101.0, "zero_point_energy": 2.4, "thermal_enthalpy": -4.7, "minus_T_times_entropy": 12.4}, "the_same_rise_by_the_structures'_B3LYP-D4_kJ_per_mol": 108.0}, "rates": [{"celsius": 25, "barrier_by_ωB97M-V_kJ_per_mol": 89.1, "log10_of_the_rate_per_second_with_1_mol_per_L_of_etchant": {"ωB97M-V": -2.8, "PBE0-D3(BJ)": -3.5, "r²SCAN-D4": -2.1, "LC-ωPBE-D3(BJ)": -2.9, "ωB97M-V in C-PCM": -5.0}, "log10_of_the_dilute_rate_constant_from_the_separate_reactants_by_ωB97M-V_L_per_mol_s": 2.7}, {"celsius": 80, "barrier_by_ωB97M-V_kJ_per_mol": 90.7, "log10_of_the_rate_per_second_with_1_mol_per_L_of_etchant": {"ωB97M-V": -0.6, "PBE0-D3(BJ)": -1.2, "r²SCAN-D4": 0.1, "LC-ωPBE-D3(BJ)": -0.6, "ωB97M-V in C-PCM": -2.4}}, {"celsius": 160, "barrier_by_ωB97M-V_kJ_per_mol": 93.1, "log10_of_the_rate_per_second_with_1_mol_per_L_of_etchant": {"ωB97M-V": 1.7, "PBE0-D3(BJ)": 1.2, "r²SCAN-D4": 2.2, "LC-ωPBE-D3(BJ)": 1.7, "ωB97M-V in C-PCM": 0.2}}], "another_path": {"mechanism": "associative: the centre takes a new group, and the bond breaks afterwards", "points": ["the reactants' complex", {"point": "saddle 4", "what": "Between the two ends of its descents, Si5–O10 forms and H30 moves from O10 to O11.", "unstable_mode_per_cm": "233i", "that_mode_mostly_changes": ["O11–H30", "O10–H30"], "free_energy_at_25_C_kJ_per_mol": {"ωB97M-V": 59.7, "PBE0-D3(BJ)": 58.7, "r²SCAN-D4": 54.4, "LC-ωPBE-D3(BJ)": 59.6, "ωB97M-V in C-PCM": 54.0}, "energy_without_thermal_terms_by_ωB97M-V_kJ_per_mol": -16.8, "centre": "Si5", "centre's_charge": 1.77, "centre's_neighbours": [{"atoms": "Si5–O8", "group": "O(Si), which leaves", "length_ang": 1.756, "bond_order": 0.57, "charge": -1.03, "hydrogen_bonds_accepted": 0}, {"atoms": "Si5–C4", "group": "CH₂(C)", "length_ang": 1.886, "bond_order": 0.75, "charge": -0.73, "angle_from_the_leaving_atom": 93}, {"atoms": "Si5–O6", "group": "OH", "length_ang": 1.785, "bond_order": 0.52, "charge": -0.86, "hydrogen_bonds_accepted": 2, "angle_from_the_leaving_atom": 165}, {"atoms": "Si5–O7", "group": "OH", "length_ang": 1.699, "bond_order": 0.71, "charge": -0.91, "hydrogen_bonds_accepted": 0, "angle_from_the_leaving_atom": 93}, {"atoms": "Si5–O10", "group": "OH₂", "length_ang": 1.783, "bond_order": 0.53, "charge": -0.73, "hydrogen_bonds_accepted": 0, "angle_from_the_leaving_atom": 86}], "other_changing_bonds": [{"atoms": "O10–H30", "length_ang": 1.141, "bond_order": 0.48}, {"atoms": "O11–H30", "length_ang": 1.282, "bond_order": 0.35}]}, "intermediate 2", "saddle 3", "the products' complex"], "barrier_at_25_C_kJ_per_mol": {"ωB97M-V": 90.9, "PBE0-D3(BJ)": 93.2, "r²SCAN-D4": 85.0, "LC-ωPBE-D3(BJ)": 89.7, "ωB97M-V in C-PCM": 101.8}}, "net_reaction": {"about": "That bond's reaction with the neutral reagent, between separate molecules in the continuum with no explicit water, each at 1 mol/L but for water, which is pure. Against eight measured equilibria, ωB97M-V's net reactions are 28 kJ/mol (109%) too favourable for the four in which HF replaces a borate's OH, and 6 (47%) off on average for the rest.", "smiles": "NCCC[Si](O)(O)O[SiH3] + O >> NCCC[Si](O)(O)O + O[SiH3]", "free_energy_at_25_C_kJ_per_mol": {"ωB97M-V": 8.7, "PBE0-D3(BJ)": 9.8, "r²SCAN-D4": 8.3, "LC-ωPBE-D3(BJ)": 11.6, "CCSD(T)": 10.7, "ωB97M-V in C-PCM": 8.6}, "energy_without_thermal_terms_by_ωB97M-V_kJ_per_mol": 21.8}, "other_saddles_or_held_points": {"about": "These are the structures' own B3LYP-D4 energies, with no thermal terms, above the reactants' complex. None is on the paths above.", "list": [{"between": ["the reactants' complex", "the products' complex"], "is_a_saddle": true, "energy_kJ_per_mol": 110.2, "changing_bonds_ang": ["Si–O 2.33", "O–H 1.54", "O–H 1.03"]}, {"between": ["the products' complex", "intermediate 1"], "is_a_saddle": true, "energy_kJ_per_mol": 118.1, "changing_bonds_ang": ["Si–O 1.83", "O–H 1.54", "O–H 1.54", "O–H 1.03", "O–H 1.21", "O–H 1.21", "O–H 1.03"]}]}, "starts_in_the_search": 10731, "doubts": ["Some of these results are doubtful; see the notes after them."], "series": ["Si(OH)₂R–OSiH₃, in which what changes is the group R on the centre", "Si((CH₂)₃NH₂)(OH)₂–OSiH₃ with each etchant"], "structures_ang": {"the separate cluster": ["N -1.645 1.222 -0.541", "C -1.725 1.026 0.921", "C -0.429 0.479 1.525", "C -0.115 -1.003 1.228", "Si 0.409 -1.446 -0.498", "O 0.758 -3.052 -0.661", "O -0.729 -1.025 -1.596", "O 1.846 -0.723 -0.836", "Si 2.618 0.637 -1.335", "H -0.970 1.961 -0.756", "H -2.544 1.548 -0.900", "H -2.550 0.322 1.120", "H -1.980 1.973 1.430", "H 0.413 1.124 1.210", "H -0.506 0.608 2.617", "H -0.988 -1.626 1.496", "H 0.703 -1.336 1.892", "H 0.031 -3.684 -0.559", "H -1.173 -0.143 -1.300", "H 3.622 0.272 -2.364", "H 3.306 1.265 -0.182", "H 1.648 1.602 -1.910"], "the reactants' complex": ["N 0.895 2.473 0.037", "C 0.636 2.871 -1.381", "C 0.453 1.683 -2.319", "C -0.849 0.870 -2.159", "Si -1.030 -0.276 -0.717", "O 0.296 -1.255 -0.615", "O -1.168 0.624 0.658", "O -2.372 -1.195 -0.885", "Si -3.085 -2.663 -1.080", "O -0.400 -0.670 2.885", "O 0.086 -2.962 1.439", "O 2.540 0.134 0.269", "O 2.167 0.148 2.986", "H 0.073 1.991 0.457", "H 1.687 1.800 0.108", "H 1.499 3.471 -1.699", "H -0.253 3.518 -1.376", "H 0.475 2.107 -3.335", "H 1.335 1.025 -2.249", "H -1.719 1.550 -2.158", "H -0.973 0.234 -3.053", "H -0.178 -2.269 2.089", "H -0.961 0.188 1.529", "H -3.781 -3.040 0.174", "H -4.070 -2.571 -2.183", "H -2.064 -3.689 -1.407", "H -0.855 -0.564 3.734", "H 0.256 -1.973 0.078", "H 0.537 -0.362 3.025", "H 1.115 3.291 0.617", "H -0.661 -3.578 1.397", "H 3.365 -0.077 -0.192", "H 1.847 -0.449 -0.123", "H 2.751 -0.491 3.422", "H 2.403 0.103 2.028"], "saddle 1": ["N 1.097 0.613 3.078", "C 1.888 -0.576 2.630", "C 2.133 -0.609 1.126", "C 0.908 -0.921 0.238", "Si -0.307 0.470 -0.066", "O -1.660 0.126 -0.985", "O 0.211 2.049 0.040", "O -1.136 0.427 1.441", "Si -2.673 0.091 1.920", "O 0.379 -1.643 -3.376", "O 0.715 0.695 -2.003", "O -0.231 2.854 -3.393", "O -1.679 -2.605 -1.769", "H 1.567 1.494 2.832", "H 0.971 0.611 4.097", "H 2.842 -0.539 3.174", "H 1.332 -1.464 2.962", "H 2.886 -1.399 0.976", "H 2.621 0.331 0.816", "H 0.336 -1.748 0.693", "H 1.275 -1.300 -0.726", "H -1.602 0.315 -1.933", "H -0.165 2.526 0.795", "H -2.691 0.143 3.403", "H -3.091 -1.263 1.479", "H -3.637 1.089 1.391", "H -0.350 -2.064 -2.859", "H 0.149 0.619 2.636", "H 0.038 -1.567 -4.279", "H 0.618 -0.105 -2.581", "H 0.407 1.471 -2.533", "H -0.380 3.585 -2.772", "H 0.385 3.216 -4.050", "H -1.803 -1.734 -1.336", "H -1.352 -3.187 -1.065"], "intermediate 1": ["N 1.091 0.618 3.065", "C 1.884 -0.573 2.626", "C 2.130 -0.612 1.122", "C 0.904 -0.924 0.233", "Si -0.298 0.478 -0.096", "O -1.683 0.122 -0.973", "O 0.200 2.064 0.046", "O -1.123 0.431 1.431", "Si -2.654 0.073 1.904", "O 0.382 -1.595 -3.356", "O 0.665 0.703 -1.952", "O -0.226 2.859 -3.339", "O -1.663 -2.604 -1.768", "H 1.565 1.497 2.822", "H 0.956 0.617 4.084", "H 2.836 -0.535 3.170", "H 1.326 -1.459 2.960", "H 2.881 -1.405 0.976", "H 2.621 0.325 0.809", "H 0.326 -1.743 0.697", "H 1.273 -1.317 -0.724", "H -1.658 0.313 -1.922", "H -0.173 2.510 0.820", "H -2.677 0.122 3.388", "H -3.056 -1.287 1.465", "H -3.636 1.055 1.380", "H -0.343 -2.037 -2.850", "H 0.147 0.623 2.612", "H 0.040 -1.501 -4.258", "H 0.585 -0.097 -2.540", "H 0.370 1.487 -2.484", "H -0.130 3.659 -2.798", "H 0.267 3.054 -4.152", "H -1.800 -1.738 -1.329", "H -1.330 -3.187 -1.069"], "saddle 2": ["N 1.514 1.209 -2.072", "C 0.370 1.480 -2.996", "C -0.794 0.510 -2.817", "C -1.600 0.646 -1.506", "Si -0.858 -0.111 0.052", "O -1.578 0.236 1.539", "O -1.678 -1.698 -0.071", "O 0.286 1.225 0.343", "Si 0.349 2.423 1.453", "O 0.889 -1.848 3.429", "O 2.375 -1.058 1.468", "O -1.111 -3.153 2.136", "O 0.612 -1.069 -0.170", "H 2.279 1.875 -2.227", "H 1.895 0.265 -2.211", "H 0.054 2.515 -2.803", "H 0.766 1.422 -4.019", "H -1.463 0.706 -3.672", "H -0.430 -0.523 -2.955", "H -1.796 1.716 -1.318", "H -2.585 0.177 -1.669", "H 2.751 -0.177 1.627", "H -2.631 -1.644 -0.231", "H 0.651 1.919 2.818", "H -0.906 3.217 1.509", "H 1.452 3.337 1.051", "H 0.471 -1.106 3.893", "H -2.244 -0.405 1.822", "H 0.144 -2.322 2.968", "H 1.202 1.285 -1.068", "H 1.523 -1.006 0.612", "H -0.845 -4.044 1.863", "H -1.350 -2.678 1.294", "H 1.852 -1.320 2.305", "H 0.436 -2.002 -0.376"], "intermediate 2": ["N 1.226 -0.141 -2.085", "C 0.167 -1.051 -1.545", "C -1.224 -0.432 -1.577", "C -1.423 0.792 -0.668", "Si -1.139 0.597 1.199", "O -2.285 1.237 2.277", "O -0.194 2.146 1.239", "O -1.958 -0.974 1.295", "Si -3.505 -1.434 1.463", "O 1.804 2.158 -0.403", "O 2.622 0.226 1.054", "O 3.375 -1.573 -0.720", "O 0.271 -0.192 1.831", "H 2.149 -0.597 -1.985", "H 1.297 0.761 -1.573", "H 0.206 -1.963 -2.156", "H 0.475 -1.311 -0.525", "H -1.469 -0.175 -2.623", "H -1.919 -1.234 -1.288", "H -0.844 1.644 -1.055", "H -2.480 1.103 -0.757", "H 2.920 -0.513 0.437", "H 0.164 2.363 2.113", "H -4.444 -0.592 0.669", "H -3.968 -1.405 2.879", "H -3.645 -2.837 0.982", "H 2.229 3.020 -0.524", "H -2.160 2.181 2.445", "H 1.004 2.285 0.210", "H 1.071 0.071 -3.078", "H 1.652 0.007 1.403", "H 4.336 -1.602 -0.859", "H 3.116 -2.491 -0.538", "H 2.478 1.050 0.464", "H 0.096 -1.130 2.002"], "saddle 3": ["N -0.172 3.218 -0.818", "C 0.826 2.376 -0.089", "C 1.103 1.059 -0.810", "C -0.124 0.259 -1.300", "Si -1.519 -0.087 -0.074", "O -2.229 1.532 -0.357", "O -2.911 -0.891 -0.575", "O -0.864 -1.825 0.284", "Si -1.712 -3.246 0.190", "O -1.279 0.208 1.586", "O 1.206 -0.032 2.708", "O 3.065 -1.831 -1.039", "O 1.425 -2.036 1.035", "H -1.110 2.731 -0.763", "H 0.086 3.357 -1.803", "H 1.748 2.962 0.016", "H 0.408 2.214 0.913", "H 1.760 1.265 -1.672", "H 1.695 0.451 -0.111", "H -0.580 0.788 -2.155", "H 0.244 -0.694 -1.707", "H 0.296 0.120 2.345", "H -3.613 -0.307 -0.895", "H -0.771 -4.301 0.653", "H -2.118 -3.579 -1.196", "H -2.895 -3.264 1.081", "H -1.552 1.101 1.846", "H -2.981 1.789 0.197", "H 3.248 -0.912 -1.293", "H -0.263 4.146 -0.390", "H 1.704 0.769 2.482", "H 2.067 -1.913 0.275", "H 3.939 -2.226 -0.889", "H 0.340 -1.932 0.648", "H 1.531 -1.270 1.679"], "the products' complex": ["N 2.058 -0.067 1.724", "C 1.932 -1.422 2.346", "C 0.569 -2.068 2.118", "C 0.257 -2.539 0.681", "Si -0.127 -1.276 -0.615", "O -1.286 -0.244 -0.062", "O -0.764 -1.952 -1.989", "O -0.430 1.402 1.949", "Si -0.631 3.035 1.731", "O -2.391 -0.384 -3.658", "O -1.920 1.609 -1.900", "O 1.253 -0.448 -0.966", "O 0.819 1.931 -2.111", "H 1.276 0.558 2.008", "H 2.025 -0.116 0.684", "H 2.744 -2.040 1.936", "H 2.108 -1.288 3.422", "H 0.547 -2.945 2.783", "H -0.220 -1.391 2.486", "H -0.626 -3.201 0.720", "H 1.083 -3.169 0.305", "H -0.811 0.797 1.263", "H -1.966 -0.296 -4.525", "H -2.061 3.363 1.504", "H -0.150 3.677 2.975", "H 0.162 3.524 0.576", "H -1.817 -1.004 -3.153", "H -2.194 1.005 -2.639", "H -2.629 2.260 -1.790", "H -1.615 0.460 -0.687", "H 2.940 0.383 1.993", "H 1.162 0.430 -1.436", "H -0.206 -2.541 -2.520", "H 1.074 1.986 -3.045", "H -0.166 1.966 -2.108"], "saddle 4": ["N 0.215 -1.777 1.508", "C 0.132 -0.634 2.467", "C 1.253 0.388 2.255", "C 0.936 1.508 1.249", "Si 0.711 1.209 -0.599", "O 1.171 -0.513 -0.695", "O 2.040 1.531 -1.607", "O 0.011 2.796 -0.877", "Si -0.257 3.971 -1.963", "O -0.905 0.575 -1.008", "O -1.850 -1.621 -1.397", "O 0.449 -2.449 -2.453", "O -2.417 -2.841 0.985", "H 0.925 -2.455 1.804", "H -0.693 -2.273 1.422", "H -0.854 -0.169 2.328", "H 0.165 -1.063 3.477", "H 2.183 -0.144 1.987", "H 1.450 0.847 3.237", "H 1.735 2.269 1.309", "H 0.028 2.034 1.591", "H 2.131 -0.620 -0.631", "H 2.177 2.466 -1.814", "H -0.685 5.210 -1.264", "H 0.978 4.277 -2.741", "H -1.321 3.594 -2.935", "H -1.597 1.248 -1.097", "H 0.503 -1.424 0.558", "H -2.080 -2.081 -0.551", "H -1.330 -0.474 -1.157", "H -1.097 -2.128 -1.810", "H 0.809 -1.739 -1.859", "H 0.851 -3.274 -2.140", "H -2.608 -3.791 0.941", "H -3.159 -2.453 1.477"]}, "notes_on_the_results": {"doubts": ["For saddle 1: a further imaginary mode of 118i cm⁻¹ remained, though it was pushed along that mode and relaxed again."]}, "run_times": ["search by a learned potential (OrbMol-v2) plus a model of solvation (35 atoms): 1,083 s on 32 vCPUs (AMD EPYC).", "convergence of saddles, with the descents to their ends, by B3LYP-D4 in C-PCM water, in PySCF, 7 runs (35 atoms): 700 to 1,264 s each on 16 vCPUs (AMD EPYC).", "relaxation of the lowest candidates by B3LYP-D4 in C-PCM water, in PySCF, 5 runs (35 atoms): 292 to 4,255 s each on 16 vCPUs (AMD EPYC, Intel Xeon).", "vibrations by B3LYP-D4 in C-PCM water, in PySCF, 8 runs (35 atoms): 894 to 1,563 s each on 32 vCPUs (AMD EPYC, Intel Xeon).", "def2-TZVPD single points in PySCF, in four functionals in SMD water, and in ωB97M-V also in C-PCM and a vacuum, 10 runs (35 atoms): 768 to 926 s each on 8 vCPUs (AMD EPYC, Intel Xeon).", "search by a learned potential (OrbMol-v2) plus a model of solvation, 3 runs (13 to 22 atoms): 266 to 347 s each on 16 vCPUs (AMD EPYC, Intel Xeon).", "relaxation of the lowest candidates by B3LYP-D4 in C-PCM water, in PySCF (22 atoms): 221 s on 8 vCPUs (AMD EPYC).", "vibrations by B3LYP-D4 in C-PCM water, in PySCF, 2 runs (19 to 22 atoms): 216 to 344 s each on 16 vCPUs (AMD EPYC).", "relaxation of the lowest candidates by B3LYP-D4 in C-PCM water, in PySCF, 4 runs (3 to 19 atoms): 17 to 280 s each on 4 vCPUs (AMD EPYC).", "vibrations by B3LYP-D4 in C-PCM water, in PySCF, 3 runs (3 to 13 atoms): 7 to 149 s each on 4 vCPUs (AMD EPYC, Intel Xeon).", "search by a learned potential (OrbMol-v2) plus a model of solvation, 2 runs (3 to 6 atoms): 10 to 18 s each on 4 vCPUs (AMD EPYC).", "def2-TZVPD single points in PySCF, in four functionals in SMD water, and in ωB97M-V also in C-PCM and a vacuum, 5 runs (3 to 22 atoms): 18 to 472 s each on 4 vCPUs (AMD EPYC, Intel Xeon)."]}